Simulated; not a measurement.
{"formula": "SrLa4Al4TiO15", "space_group": "Pmma", "property": "band gap", "method": {"name": "HSE06, without phonons or spin–orbit coupling, but for the values that name the coupling", "program": "dft", "known_error": "In our tests on 25 oxides of early transition metals to which it gave 2 to 4 eV, HSE06 missed the measured gap, mostly an edge of absorption, by 0.4 eV on average, and was usually too wide."}, "notes": ["Whether the gap is direct is left open, since the calculated cell is nearly 10 copies of a smaller one, whose bands it folds together."], "values": {"band_gap_eV": 3.74, "gap_type": null, "least_direct_gap_eV": null, "band_gap_with_spin_orbit_eV": 3.74}, "structure": {"cell": {"a": 5.381, "b": 3.819, "c": 26.957}, "sites": [["Sr", "2e", 0.25, 0, 0.053], ["La", "2e", 0.25, 0, 0.2522], ["La", "2e", 0.25, 0, 0.4505], ["La", "2e", 0.25, 0, 0.6484], ["La", "2e", 0.25, 0, 0.8455], ["Al", "2f", 0.25, 0.5, 0.1535], ["Al", "2f", 0.25, 0.5, 0.3515], ["Al", "2f", 0.25, 0.5, 0.5495], ["Al", "2f", 0.25, 0.5, 0.7473], ["Ti", "2f", 0.25, 0.5, 0.9479], ["O", "2b", 0, 0.5, 0], ["O", "2d", 0, 0.5, 0.5], ["O", "2e", 0.25, 0, 0.155], ["O", "2e", 0.25, 0, 0.3517], ["O", "2e", 0.25, 0, 0.5495], ["O", "2e", 0.25, 0, 0.7476], ["O", "2e", 0.25, 0, 0.9464], ["O", "4j", -0.0001, 0.5, 0.401], ["O", "4j", -0.0001, 0.5, 0.698], ["O", "4j", 0.0015, 0.5, 0.7971], ["O", "4j", 0.0006, 0.5, 0.8958]], "relaxed_in": "r²SCAN", "starting_structure": "a calculated one from the Materials Project"}, "ground_state": {"method": "r²SCAN", "program": "dft", "energy_above_hull_meV_per_atom": 7, "band_gap_eV": 2.65, "magnetic_order": "none"}, "notes_on_the_results": {"notes": ["Spin–orbit coupling doesn't change the gap in r²SCAN on this structure, and so is taken not to change HSE06's."]}, "run_times": {"this_property": ["HSE06 single point with band energies (50 atoms, 30 k-points, bands at 6 k-points): 48 s on 32 vCPUs (AMD EPYC).", "r²SCAN+SOC single point with band energies (50 atoms, 24 k-points, with a search for the band edges over many further k-points): 45 s on 16 vCPUs (AMD EPYC).", "Together these used 38 vCPU-minutes.", "Of these, the runs added for a study of the band edges with spin–orbit coupling (methods run: r²SCAN+SOC) used 12 vCPU-minutes.", "A calculation may also rest on runs that weren't added for it."]}}